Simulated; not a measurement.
{"formula": "RhPtAg", "space_group": "P4/nmm", "property": "plasma frequency and Fermi velocity", "method": {"name": "r²SCAN", "program": "The DFT code and BoltzTraP2 26.3.1", "known_error": "In our tests on 28 metals, its plasma frequencies missed the measured ones by 13% in the median and were mostly too high, most of all in the magnets Fe and FeSn, at 1.7 and 2.6 times the measured."}, "notes": ["BoltzTraP2 interpolated the bands from 1368 irreducible k-points. The sums over the Fermi surface are at 300 K, without spin–orbit coupling. The plasma frequency is Drude's, unscreened. All electrons are taken to have one mean free path λ, which isn't calculated. Correlations that make electrons heavier are left out."], "structure": {"origin_choice": 2, "cell": {"a": 2.754, "c": 12.114}, "sites": [["Rh", "2c", 0.25, 0.25, 0.0742], ["Pt", "2c", 0.25, 0.25, 0.767], ["Ag", "2c", 0.25, 0.25, 0.4098]], "relaxed_in": "r²SCAN", "starting_structure": "a calculated one from the Alexandria database"}, "values": {"plasma_frequency_eV": 5.96, "rms_fermi_velocity_1e5_m_per_s": 5.31, "resistivity_times_mean_free_path_1e-16_ohm_m2": 8.28, "lowest_plasma_frequency_eV": 4.67, "highest_plasma_frequency_eV": 6.51, "resistivity_times_mean_free_path_along_best_axis_1e-16_ohm_m2": 6.72, "resistivity_times_mean_free_path_along_worst_axis_1e-16_ohm_m2": 15.4}, "ground_state": {"method": "r²SCAN", "program": "dft", "energy_above_hull_meV_per_atom": 33, "magnetic_order": "none"}, "notes_on_the_results": {"notes": ["The plasma frequency is 6.51 eV in the ab plane and 4.67 along c, with a root mean square of 5.96. On their own k-mesh, these sums have 0.74 states per eV and atom at the Fermi level.", "The resistivity times λ is 6.72 × 10⁻¹⁶ Ω m² in the ab plane and 15.4 along c, with a harmonic mean of 8.28."]}, "run_times": {"this_property": ["r²SCAN single point with band energies, 5 runs (6 atoms, 484 k-points): from 17 s (bands at 98 k-points) to 27 s (bands at 320 k-points) on 4 vCPUs (AMD EPYC), summing to 1.9 min.", "r²SCAN single point with band energies, 3 runs (6 atoms, 484 k-points): from 11 s (bands at 546 k-points) to 11 s (bands at 684 k-points) on 16 vCPUs (AMD EPYC), summing to 33 s.", "BoltzTraP2, band interpolation and Boltzmann transport, 4 runs (6 atoms, 13 bands): from 9 s (98 irreducible k-points) to 24 s (1,368 irreducible k-points) on 4 vCPUs (AMD EPYC), summing to 59 s.", "Together these used 20 vCPU-minutes."]}}